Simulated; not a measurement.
{"formula": "MgGaAlS4", "space_group": "I-4", "property": "Seebeck coefficient against doping and temperature", "of": {"carriers": "holes"}, "method": {"name": "Boltzmann equation at a constant relaxation time, on HSE06's bands with spin–orbit coupling, as our own script fitted them to its levels and r²SCAN's", "program": "The DFT code and BoltzTraP2 26.3.1", "known_error": "In our only tests with gaps over 1 eV in r²SCAN, on three oxides and TiCoSb, whose gaps reach 2.2 eV, it fell short of all 14 measured coefficients, typically by a third."}, "notes": ["BoltzTraP2 interpolated the bands from 392 k-points that symmetry leaves distinct, and misses further points near the edges by about 1 meV.", "Each mass is that of one parabolic band with as many holes and the same conductivity or Seebeck coefficient.", "The values without an axis are for grains of all orientations side by side.", "While one sign of carrier conducts, the coefficient depends on how the relaxation time changes with energy, and not on its length. The second set of values has scattering in proportion to the density of states, which in doped crystals missed measurements by more, nearly always falling short, and sometimes had the wrong sign.", "Doping only moves the Fermi level in the static crystal's bands, which is crude at 10²¹ per cm³. Phonon drag and polarons are left out, and whether the crystal can be so doped or so heated isn't calculated.", "The remaining notes are on the crystal's structure and ground state.", "The gap in r²SCAN is typically 20 to 30% too narrow, by our tests."], "caution": "Some of these results are doubtful; see the notes after them.", "structure": {"cell": {"a": 5.52, "c": 10.179}, "sites": [["Mg", "2a", 0, 0, 0], ["Ga", "2b", 0, 0, 0.5], ["Al", "2c", 0, 0.5, 0.25], ["S", "8g", 0.2314, 0.242, 0.3676]], "relaxed_in": "r²SCAN", "starting_structure": "a calculated one, made by putting other elements into a structure from the Materials Project or the Crystallography Open Database and relaxing it with the learned potential PET-OMat"}, "values": {"net_doping_per_cm3": [1e+18, 1e+19, 1e+20, 1e+21], "seebeck_coefficient_microvolt_per_K": {"300 K": [797, 599, 401, 203], "600 K": [841, 643, 444, 245], "900 K": [868, 669, 471, 272]}, "seebeck_coefficient_with_scattering_by_density_of_states_microvolt_per_K": {"300 K": [769, 570, 374, 194], "600 K": [878, 679, 482, 288], "900 K": [907, 709, 511, 312]}, "seebeck_coefficient_by_axis_microvolt_per_K": {"a": {"300 K": [793, 595, 397, 199], "600 K": [841, 643, 444, 245], "900 K": [871, 673, 474, 276]}, "c": {"300 K": [804, 606, 408, 209], "600 K": [841, 643, 444, 244], "900 K": [862, 664, 465, 265]}}, "conductivity_over_relaxation_time_1e18_per_ohm_m_s": {"300 K": [0.0096, 0.096, 0.96, 9.0], "600 K": [0.0069, 0.069, 0.68, 6.6], "900 K": [0.0058, 0.058, 0.58, 5.6]}, "conductivity_over_relaxation_time_by_axis_1e18_per_ohm_m_s": {"a": {"300 K": [0.0092, 0.092, 0.91, 8.4], "600 K": [0.0064, 0.064, 0.64, 6.1], "900 K": [0.0054, 0.054, 0.54, 5.2]}, "c": {"300 K": [0.011, 0.11, 1.1, 10], "600 K": [0.0078, 0.078, 0.78, 7.5], "900 K": [0.0065, 0.065, 0.65, 6.3]}}, "fermi_level_below_the_valence_band_top_eV": {"300 K": [-0.18, -0.12, -0.06, 0.0], "600 K": [-0.42, -0.3, -0.18, -0.05], "900 K": [-0.66, -0.48, -0.3, -0.11]}, "conductivity_mass_in_electron_masses": {"300 K": [2.9, 2.9, 2.9, 3.1], "600 K": [4.1, 4.1, 4.1, 4.3], "900 K": [4.9, 4.9, 4.9, 5.0]}, "seebeck_mass_in_electron_masses": {"300 K": [11, 11, 10, 9.9], "600 K": [7.4, 7.4, 7.3, 7.0], "900 K": [6.0, 6.0, 6.0, 5.8]}, "highest_power_factor_over_relaxation_time_1e10_W_per_m_K2_s": {"300 K": 37, "600 K": 39, "900 K": 41}, "doping_at_that_power_factor_per_cm3": {"300 K": 1e+21, "600 K": 1e+21, "900 K": 1e+21}, "seebeck_coefficient_at_that_power_factor_microvolt_per_K": {"300 K": 203, "600 K": 245, "900 K": 272}, "gap_of_these_bands_eV": 4.22}, "ground_state": {"method": "r²SCAN", "program": "dft", "energy_above_hull_meV_per_atom": 8, "magnetic_order": "none"}, "notes_on_the_results": {"notes": ["The bands are r²SCAN's, corrected by a fit to HSE06's own levels at 56 k-points. Near the edges the fit misses a point that is left out of it by about 3 meV, on average.", "The bands have a gap of 4.22 eV, against a gap of 3.65 eV in r²SCAN with spin–orbit coupling.", "Within 0.3 eV of their top, the valence bands have maxima at a point near k = (0.06, 0.53, 0) (4 valleys), at the zone-boundary point k = (0.5, 0.5, 0) (2 valleys), at Γ (one valley), at Γ (one valley, 0.03 eV lower) and further off at other points. Here k is in the reciprocal axes of the conventional cell. Valleys with a barrier of under 15 meV between them count as one.", "The highest power factor is sought among the dopings of 10¹⁷ to 10²¹ per cm³ that give the coefficient the carriers' own sign, and leave the Fermi level within 0.5 eV of the gap. At 300, 600 and 900 K it is still rising at one of those limits."]}, "run_times": {"this_property": ["r²SCAN+SOC single point with band energies, 4 runs (7 atoms, 4×4×4 k-mesh): from 14 s (bands at 39 k-points) to 28 s (bands at 126 k-points) on 16 vCPUs, summing to 84 s.", "r²SCAN+SOC single point with band energies, 2 runs (7 atoms, 4×4×4 k-mesh): 15 s (bands at 8 k-points) and 23 s (bands at 15 k-points) on 4 vCPUs (Intel Xeon).", "Gaussian-process model of a hybrid's correction to the bands, 3 runs: 2 to 3 s each on 4 vCPUs (AMD EPYC), summing to 7 s.", "HSE06+SOC single point with band energies, 2 runs (7 atoms, 32 k-points, light settings): 1.7 min (bands at 20 k-points) and 3.4 min (bands at 28 k-points) on 16 vCPUs (Intel Xeon).", "BoltzTraP2, band interpolation and Boltzmann transport (7 atoms, 18 bands, 392 irreducible k-points): 7 s on 4 vCPUs (AMD EPYC).", "BoltzTraP2, band interpolation and search for valleys (7 atoms, 18 bands, 392 irreducible k-points): 4 s on 4 vCPUs (AMD EPYC).", "Together these used 1.8 vCPU-hours."]}}